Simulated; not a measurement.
{"formula": "Cs2NiF6", "space_group": "Fm-3m", "property": "Seebeck coefficient against doping and temperature", "of": {"carriers": "electrons"}, "method": {"name": "Boltzmann equation at a constant relaxation time, on r²SCAN+U's bands with spin–orbit coupling", "program": "The DFT code and BoltzTraP2 26.3.1", "known_error": "In our only tests with gaps over 1 eV in r²SCAN, on three oxides and TiCoSb, whose gaps reach 2.2 eV, it fell short of all 14 measured coefficients, typically by a third."}, "notes": ["BoltzTraP2 interpolated the bands from 18 k-points that symmetry leaves distinct, and misses further points near the edges by about 2 meV.", "Each mass is that of one parabolic band with as many electrons and the same conductivity or Seebeck coefficient.", "While one sign of carrier conducts, the coefficient depends on how the relaxation time changes with energy, and not on its length. The second set of values has scattering in proportion to the density of states, which in doped crystals missed measurements by more, nearly always falling short, and sometimes had the wrong sign.", "Doping only moves the Fermi level in the static crystal's bands, which is crude at 10²¹ per cm³. Phonon drag and polarons are left out, and whether the crystal can be so doped or so heated isn't calculated.", "The remaining notes are on the crystal's structure and ground state.", "In a compound of low-spin Fe, Co or Ni without moments, the gap in r²SCAN+U can be too wide as well as too narrow."], "caution": "Some of these results are doubtful; see the notes after them.", "structure": {"cell": {"a": 8.896}, "sites": [["Cs", "8c", 0.25, 0.25, 0.25], ["Ni", "4a", 0, 0, 0], ["F", "24e", 0.2003, 0, 0]], "relaxed_in": "r²SCAN+U (U = 2.4 eV on Ni)", "starting_structure": "a calculated one from the Materials Project"}, "values": {"net_doping_per_cm3": [1e+18, 1e+19, 1e+20, 1e+21], "seebeck_coefficient_microvolt_per_K": {"300 K": [-778, -580, -381, -185], "600 K": [-822, -623, -425, -224], "900 K": [-838, -639, -440, -239]}, "seebeck_coefficient_with_scattering_by_density_of_states_microvolt_per_K": {"300 K": [-730, -532, -334, -145], "600 K": [-795, -597, -398, -199], "900 K": [-819, -621, -422, -221]}, "conductivity_over_relaxation_time_1e18_per_ohm_m_s": {"300 K": [0.0028, 0.028, 0.28, 2.5], "600 K": [0.0014, 0.014, 0.14, 1.3], "900 K": [0.00091, 0.0091, 0.09, 0.85]}, "fermi_level_above_the_conduction_band_bottom_eV": {"300 K": [-0.18, -0.12, -0.06, 0.0], "600 K": [-0.42, -0.3, -0.18, -0.06], "900 K": [-0.68, -0.5, -0.32, -0.14]}, "conductivity_mass_in_electron_masses": {"300 K": [10, 10, 10, 11], "600 K": [20, 20, 20, 21], "900 K": [31, 31, 31, 33]}, "seebeck_mass_in_electron_masses": {"300 K": [9.1, 9.0, 9.0, 8.4], "600 K": [6.4, 6.4, 6.3, 5.9], "900 K": [4.8, 4.8, 4.8, 4.5]}, "highest_power_factor_over_relaxation_time_1e10_W_per_m_K2_s": {"300 K": 8.5, "600 K": 6.6, "900 K": 4.8}, "doping_at_that_power_factor_per_cm3": {"300 K": 9e+20, "600 K": 1e+21, "900 K": 1e+21}, "seebeck_coefficient_at_that_power_factor_microvolt_per_K": {"300 K": -191, "600 K": -224, "900 K": -239}, "gap_of_these_bands_eV": 2.91}, "ground_state": {"method": "r²SCAN+U", "program": "dft", "energy_above_hull_meV_per_atom": 0, "magnetic_order": "none"}, "notes_on_the_results": {"notes": ["The electrons are so heavy that they may hop rather than move in bands, which the calculation assumes.", "The bands have a gap of 2.91 eV, against a gap of 2.96 eV without spin–orbit coupling.", "Within 0.3 eV of their bottom, the conduction bands have minima at X (3 valleys). Valleys with a barrier of under 15 meV between them count as one.", "The highest power factor is sought among the dopings of 10¹⁷ to 10²¹ per cm³ that give the coefficient the carriers' own sign, and leave the Fermi level within 0.5 eV of the gap. At 600 and 900 K it is still rising at one of those limits."]}, "run_times": {"this_property": ["r²SCAN+U+SOC single point with band energies (9 atoms, 4×4×4 k-mesh, bands at 16 k-points): 12 s on 4 vCPUs (AMD EPYC).", "r²SCAN+U+SOC single point with band energies (9 atoms, 4×4×4 k-mesh, bands at 42 k-points): 9 s on 16 vCPUs (AMD EPYC).", "BoltzTraP2, band interpolation and Boltzmann transport (9 atoms, 14 bands, 18 irreducible k-points): 7 s on 4 vCPUs (AMD EPYC).", "BoltzTraP2, band interpolation and search for valleys (9 atoms, 14 bands, 18 irreducible k-points): 2 s on 4 vCPUs (AMD EPYC).", "Together these used 3.8 vCPU-minutes."]}}